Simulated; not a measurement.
{"formula": "Ti8MoGa2", "space_group": "Immm", "property": "plasma frequency and Fermi velocity", "method": {"name": "r²SCAN", "program": "The DFT code and BoltzTraP2 26.3.1", "known_error": "In our tests on 28 metals, its plasma frequencies missed the measured ones by 13% in the median and were mostly too high, most of all in the magnets Fe and FeSn, at 1.7 and 2.6 times the measured."}, "notes": ["BoltzTraP2 interpolated the bands from 672 irreducible k-points. The sums over the Fermi surface are at 300 K, without spin–orbit coupling. The plasma frequency is Drude's, unscreened. All electrons are taken to have one mean free path λ, which isn't calculated. Correlations that make electrons heavier are left out.", "These are the figures of the magnetic order that is given, and can change much with that order.", "The remaining notes are on the crystal's structure and ground state.", "r²SCAN can give a metal moments that are too large, or that the real one lacks, and can choose the wrong order."], "structure": {"cell": {"a": 4.631, "b": 6.076, "c": 13.135}, "sites": [["Ti", "4g", 0, 0.2649, 0], ["Ti", "4i", 0, 0, 0.1733], ["Ti", "8l", 0, 0.2296, 0.3615], ["Mo", "2b", 0, 0.5, 0.5], ["Ga", "4j", 0.5, 0, 0.3131]], "relaxed_in": "r²SCAN", "starting_structure": "a calculated one from the Alexandria database"}, "values": {"plasma_frequency_eV": 2.08, "rms_fermi_velocity_1e5_m_per_s": 1.97, "resistivity_times_mean_free_path_1e-16_ohm_m2": 24.4, "lowest_plasma_frequency_eV": 1.0, "highest_plasma_frequency_eV": 2.82, "resistivity_times_mean_free_path_along_best_axis_1e-16_ohm_m2": 13.6, "resistivity_times_mean_free_path_along_worst_axis_1e-16_ohm_m2": 86.4}, "ground_state": {"method": "r²SCAN", "program": "dft", "energy_above_hull_meV_per_atom": 80, "magnetic_order": "antiferromagnetic"}, "notes_on_the_results": {"notes": ["The plasma frequency is 2.82 eV along a, 2.01 along b and 1.00 along c, with a root mean square of 2.08. On their own k-mesh, these sums have 0.72 states per eV and atom at the Fermi level.", "The resistivity times λ is 13.6 × 10⁻¹⁶ Ω m² along a, 26.6 along b and 86.4 along c, with a harmonic mean of 24.4."]}, "run_times": {"this_property": ["r²SCAN single point with band energies, 8 runs (22 atoms, 240 k-points, spin-polarised): from 37 s (bands at 48 k-points) to 5.0 min (bands at 320 k-points) on 16 vCPUs, summing to 23 min.", "BoltzTraP2, band interpolation and Boltzmann transport, 4 runs (22 atoms, 26 bands): from 5 s (48 irreducible k-points) to 7 s (672 irreducible k-points) on 4 vCPUs (AMD EPYC), summing to 22 s.", "Together these used 6.2 vCPU-hours."]}}